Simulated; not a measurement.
{"formula": "Dy3Co11B4", "space_group": "P6/mmm", "property": "Bader charges", "method": {"name": "r²SCAN, with Bader's analysis of the density", "program": "our DFT code", "known_error": "In our tests on ten compounds of lanthanides with 4f in the core, our DFT code's charge on the lanthanide was 0.03 to 0.08 e higher than VASP's, and no other element's differed by more."}, "notes": ["A Bader charge is not an oxidation state: in a salt it's usually smaller, and in an alloy it also counts how the atoms share the space.", "Our own script averages the atoms' charges, and gives any maximum of the density on a bond between two like atoms of a non-metal or metalloid to those atoms.", "Electrons between the atoms, as in an electride, count as an atom's unless the density has a maximum there.", "The remaining notes are on the crystal's structure and ground state.", "Dy is calculated as trivalent, with its 4f electrons held in the core, so their moment and levels are left out. Its PAW file is pslibrary's, regenerated with an added f projector that was set by agreement with VASP.", "r²SCAN puts the magnetic metals Cr, Fe and Co too low in energy beside many of their compounds, so one that has been made can seem unstable, most of all where that element is among its competing phases.", "r²SCAN can give a metal moments that are too large, or that the real one lacks, and can choose the wrong order."], "caution": "The crystal's structure or ground state is in some doubt; see the notes after the results.", "values": {"mean_charges_e": {"Dy": 1.52, "Co": -0.23, "B": -0.5}, "mean_basin_volumes_Å3": {"Dy": 14.6, "Co": 12.2, "B": 8.3}}, "structure": {"cell": {"a": 5.02, "c": 9.663}, "sites": [["Dy", "1a", 0, 0, 0], ["Dy", "2e", 0, 0, 0.3444], ["Co", "2c", "1/3", "2/3", 0], ["Co", "3g", 0.5, 0, 0.5], ["Co", "6i", 0.5, 0, 0.1998], ["B", "4h", "1/3", "2/3", 0.3519]], "relaxed_in": "r²SCAN", "starting_structure": "a measured one from the Crystallography Open Database"}, "ground_state": {"method": "r²SCAN", "program": "our DFT code", "energy_above_hull_meV_per_atom": 36, "magnetic_order_without_4f_moments": "ferromagnetic", "kind_of_order_is_decided_in_this_method": false}, "notes_on_the_results": {"notes": ["The remaining notes are on the crystal's structure and ground state.", "The magnetic order is undecided, since the lowest states are too close to rank with confidence."]}, "run_times": {"this_property": ["Our DFT code, r²SCAN single point with Bader charges (18 atoms, 600 k-points, spin-polarised): 51 s on 16 vCPUs (AMD EPYC)."]}}